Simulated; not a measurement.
{"formula": "BN", "space_group": "F-43m", "property": "the electronic and static permittivities, Born charges and optical vibrations at Γ", "method": {"name": "a repeat of the dielectric response, starting from the crystal as relaxed in r²SCAN", "program": "VASP 6.6.1", "run_in": "r²SCAN", "the_first_calculation_was_run_in": "r²SCAN", "as_run": ["VASP calculated the response to a field from finite fields, and the vibrations at Γ from displacements in r²SCAN, for the crystal as our DFT code relaxed it."], "by_quantity": ["birefringence: r²SCAN, of the electrons alone, at long wavelengths; in size", "refractive index: r²SCAN, of the electrons alone, at long wavelengths"], "the_first_calculation_in_general": "Perturbation theory gives the electronic permittivity and, except in most magnets, the Born charges. Where it can't take the ground state's functional, another stands in. Harmonic vibrations give the ions' part. Against measurements, r²SCAN's electronic permittivity was typically 5% off (HSE06's 2%), at worst 31% high or 66% low, and the top frequency 3%. Across 120 crystals, r²SCAN's static permittivity was typically 4% off below 20, and 21% above. Our DFT code gives the electrons' response and force constants. A repeat uses VASP. Our own scripts take slopes where runs give only forces or Berry phases, impose symmetry and sum rules, find the modes, and apply Gonze and Lee's formulas.", "caveats": ["VASP's response to a field is on a fixed k-mesh, and unlike our DFT code's has no test of its own error."]}, "notes": ["VASP calculated the response to a field from finite fields, and the vibrations at Γ from displacements in r²SCAN, for the crystal as our DFT code relaxed it.", "VASP's response to a field is on a fixed k-mesh, and unlike our DFT code's has no test of its own error. We set its finite fields up to 2.5 times as strong as those from which VASP warns of tunnelling."], "structure": {"cell": {"a": 3.61}, "sites": [["B", "4a", 0, 0, 0], ["N", "4c", 0.25, 0.25, 0.25]], "relaxed_in": "r²SCAN", "starting_structure": "a measured one from the Crystallography Open Database"}, "values": {"electronic_permittivity": 4.47, "static_permittivity": 7.0, "refractive_index": 2.114, "birefringence": 0, "lowest_optical_vibration_at_Γ_in_cm⁻¹": 1035, "highest_vibration_at_Γ_without_the_longitudinal_shift_in_cm⁻¹": 1035, "highest_vibration_at_Γ_with_the_longitudinal_shift_in_cm⁻¹": 1296}, "notes_on_the_results": {"notes": ["Electronic permittivity ε∞, with the ions held: 4.47. Well below the gap and above the vibrations, the mean gives a refractive index of 2.114.", "Born charges in e, as means over directions: B +1.99, N −1.99.", "Static permittivity, with the ions free and the cell held: 7.01. The ions' part comes from the vibration at 1035 cm⁻¹, whose kinetic energy is 56% B and 44% N.", "Optical vibrations at Γ, without the longitudinal shift, in cm⁻¹: 1035* (×3). Those marked * are infrared-active. With the field that a long polar wave brings, the highest frequency in any direction is 1296 cm⁻¹."]}, "run_times": {"this_calculation": ["VASP, r²SCAN finite-field permittivity and Born charges with their ground state (2 atoms, 8×8×8 k-mesh): 6.5 min on 16 vCPUs (Intel Xeon).", "VASP, r²SCAN forces in one displaced cell for Γ phonons, 2 runs (2 atoms, 9×9×9 k-mesh): 13 to 16 s each on 16 vCPUs (Intel Xeon).", "Together these used 1.8 vCPU-hours."]}}